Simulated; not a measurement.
{"material": "amorphous Be₂Y₂O₅ on 4H-SiC", "family": "amorphous insulators on GaN and silicon carbide", "design": {"channel": "4H-SiC", "host": "Y", "guest": "Be", "share": 0.5, "nitrogen": 0}, "what": "one periodic stack of amorphous Be₂Y₂O₅ and 4H-SiC(0001), with two interfaces", "formula": "Be24Y24C120H24O72Si120", "method": "Quenched from the melt with the learned potential PET-MAD, and partly relaxed in r²SCAN with the channel's inner planes held. The barriers use this stack's line-up, HSE06 edges for the channel, and dielectric-dependent PBE0 edges for the vibrating glass. The channel is two mirrored halves, whose backs are capped with hydrogen and face each other across a gap.", "check_against_measurements": {"summary": "Barriers for holes were compared with 18 photoemission values from three groups, mostly of simple oxides on GaN. A change of insulator within one group's values was 0.63 eV off, against 1.03 eV for predicting no change, but among the metal oxides alone it was hardly better than predicting no change. Barriers for electrons failed the same check (1.6 eV off, no better than no change), and oxynitrides, the interface's own dipole and the other properties are unchecked.", "properties": {"barrier for holes": {"bar": "missed, with an error in a change of 0.63 eV, where 0.5 was allowed and predicting no change gives 1.03", "least_change_taken_as_resolved": "0.65 eV"}}, "failed": {"barrier for electrons": "an error in a change of 1.63 eV, against a bar of 0.50 and 1.60 for predicting no change"}}, "known_limit": "Against 12 measured cases on GaN and SiC, ten of this method's conduction edges were within about 0.8 eV, as often high as low. MgO's was about 3 eV too low, and that of an oxide of Al and Ti 1.5 eV too high. So a change in the barrier for electrons between insulators was no better than predicting none.", "caveats": ["By our own rule, a cell is partly crystallised if its cations' strongest Bragg peak is over half a perfect crystal's. Glassy ones have 0.15 to 0.4 of it, and some lie between.", "The hybrid's gaps of these glasses can miss those of real films by about 2 eV either way. Silica's is 9.9 eV against a measured 8.9 (Afanas'ev and Stesmans, 2000), and MgO's barriers on GaN are 2.3 eV for holes and 0.1 for electrons, against a measured 1.2 and 2.8 (Supardan and colleagues, 2019)."], "quench_ps": 13.8, "partly_crystallised": false, "strongest_bragg_peak_of_the_cations": 0.207, "barriers_ev": {"electrons": 1.007, "holes": 2.435}, "r2scan_gap_at_one_k_point_ev": 2.774, "largest_force_left_ev_angstrom": 0.101, "structure_from_learned_potential": {"lattice_angstrom": [[9.228, 5.328, 0.0], [-9.228, 5.328, 0.0], [0.0, 0.0, 44.536]], "sites_fractional": [["Si", 0.0034, 0.5083, 0.6136], ["Si", 0.1687, 0.8373, 0.6128], ["Si", 0.0087, 0.0059, 0.615], ["Si", 0.1668, 0.3381, 0.6155], ["Si", 0.3378, 0.674, 0.6152], ["Si", 0.3336, 0.1675, 0.6165], ["Si", 0.5025, 0.5075, 0.6168], ["Si", 0.6763, 0.8437, 0.6172], ["Si", 0.4996, 0.0016, 0.6141], ["Si", 0.6675, 0.3386, 0.6158], ["Si", 0.8389, 0.6738, 0.6144], ["Si", 0.8346, 0.175, 0.6181], ["C", 0.1713, 0.6723, 0.6001], ["C", 0.3343, 0.0037, 0.6003], ["C", 0.1712, 0.1722, 0.6013], ["C", 0.3358, 0.5057, 0.6019], ["C", 0.5071, 0.838, 0.6014], ["C", 0.4994, 0.337, 0.6027], ["C", 0.6709, 0.6734, 0.6024], ["C", 0.8406, 0.0094, 0.6031], ["C", 0.6677, 0.1705, 0.6022], ["C", 0.8337, 0.5043, 0.6008], ["C", 0.0032, 0.8379, 0.6], ["C", 0.9992, 0.3377, 0.6018], ["Si", 0.1677, 0.6675, 0.5581], ["Si", 0.3334, 0.0009, 0.5583], ["Si", 0.1677, 0.1676, 0.559], ["Si", 0.3339, 0.501, 0.5592], ["Si", 0.5016, 0.8338, 0.5589], ["Si", 0.4993, 0.3337, 0.5595], ["Si", 0.667, 0.6678, 0.5593], ["Si", 0.8344, 0.002, 0.5596], ["Si", 0.6672, 0.1673, 0.5592], ["Si", 0.8328, 0.5004, 0.5586], ["Si", 0.0003, 0.834, 0.5581], ["Si", 0.9992, 0.3334, 0.5591], ["C", 0.1667, 0.5, 0.5448], ["C", 0.3333, 0.8333, 0.5448], ["C", 0.1667, 1.0, 0.5448], ["C", 0.3333, 0.3333, 0.5448], ["C", 0.5, 0.6667, 0.5448], ["C", 0.5, 0.1667, 0.5448], ["C", 0.6667, 0.5, 0.5448], ["C", 0.8333, 0.8333, 0.5448], ["C", 0.6667, 1.0, 0.5448], ["C", 0.8333, 0.3333, 0.5448], ["C", 0.0, 0.6667, 0.5448], ["C", 0.0, 0.1667, 0.5448], ["Si", 0.1667, 0.5, 0.5023], ["Si", 0.3333, 0.8333, 0.5023], ["Si", 0.1667, 1.0, 0.5023], ["Si", 0.3333, 0.3333, 0.5023], ["Si", 0.5, 0.6667, 0.5023], ["Si", 0.5, 0.1667, 0.5023], ["Si", 0.6667, 0.5, 0.5023], ["Si", 0.8333, 0.8333, 0.5023], ["Si", 0.6667, 1.0, 0.5023], ["Si", 0.8333, 0.3333, 0.5023], ["Si", 0.0, 0.6667, 0.5023], ["Si", 0.0, 0.1667, 0.5023], ["C", 0.1667, 0.6667, 0.4881], ["C", 0.3333, 0.0, 0.4881], ["C", 0.1667, 0.1667, 0.4881], ["C", 0.3333, 0.5, 0.4881], ["C", 0.5, 0.8333, 0.4881], ["C", 0.5, 0.3333, 0.4881], ["C", 0.6667, 0.6667, 0.4881], ["C", 0.8333, 0.0, 0.4881], ["C", 0.6667, 0.1667, 0.4881], ["C", 0.8333, 0.5, 0.4881], ["C", 0.0, 0.8333, 0.4881], ["C", 0.0, 0.3333, 0.4881], ["Si", 0.1667, 0.6667, 0.4457], ["Si", 0.3333, 0.0, 0.4457], ["Si", 0.1667, 0.1667, 0.4457], ["Si", 0.3333, 0.5, 0.4457], ["Si", 0.5, 0.8333, 0.4457], ["Si", 0.5, 0.3333, 0.4457], ["Si", 0.6667, 0.6667, 0.4457], ["Si", 0.8333, 0.0, 0.4457], ["Si", 0.6667, 0.1667, 0.4457], ["Si", 0.8333, 0.5, 0.4457], ["Si", 0.0, 0.8333, 0.4457], ["Si", 0.0, 0.3333, 0.4457], ["C", 1.0, 0.5, 0.4317], ["C", 0.1667, 0.8333, 0.4317], ["C", 0.0, 0.0, 0.4317], ["C", 0.1667, 0.3333, 0.4317], ["C", 0.3333, 0.6667, 0.4317], ["C", 0.3333, 0.1667, 0.4317], ["C", 0.5, 0.5, 0.4317], ["C", 0.6667, 0.8333, 0.4317], ["C", 0.5, 1.0, 0.4317], ["C", 0.6667, 0.3333, 0.4317], ["C", 0.8333, 0.6667, 0.4317], ["C", 0.8333, 0.1667, 0.4317], ["Si", 1.0, 0.5, 0.3892], ["Si", 0.1667, 0.8333, 0.3892], ["Si", 0.0, 0.0, 0.3892], ["Si", 0.1667, 0.3333, 0.3892], ["Si", 0.3333, 0.6667, 0.3892], ["Si", 0.3333, 0.1667, 0.3892], ["Si", 0.5, 0.5, 0.3892], ["Si", 0.6667, 0.8333, 0.3892], ["Si", 0.5, 1.0, 0.3892], ["Si", 0.6667, 0.3333, 0.3892], ["Si", 0.8333, 0.6667, 0.3892], ["Si", 0.8333, 0.1667, 0.3892], ["C", 0.1667, 0.6667, 0.375], ["C", 0.3333, 0.0, 0.375], ["C", 0.1667, 0.1667, 0.375], ["C", 0.3333, 0.5, 0.375], ["C", 0.5, 0.8333, 0.375], ["C", 0.5, 0.3333, 0.375], ["C", 0.6667, 0.6667, 0.375], ["C", 0.8333, 0.0, 0.375], ["C", 0.6667, 0.1667, 0.375], ["C", 0.8333, 0.5, 0.375], ["C", 0.0, 0.8333, 0.375], ["C", 0.0, 0.3333, 0.375], ["H", 0.1667, 0.6667, 0.351], ["H", 0.3333, 0.0, 0.351], ["H", 0.1667, 0.1667, 0.351], ["H", 0.3333, 0.5, 0.351], ["H", 0.5, 0.8333, 0.351], ["H", 0.5, 0.3333, 0.351], ["H", 0.6667, 0.6667, 0.351], ["H", 0.8333, 0.0, 0.351], ["H", 0.6667, 0.1667, 0.351], ["H", 0.8333, 0.5, 0.351], ["H", 0.0, 0.8333, 0.351], ["H", 0.0, 0.3333, 0.351], ["Si", 0.0046, 0.5018, 0.997], ["Si", 0.1636, 0.8373, 0.9996], ["Si", 0.9943, 0.9934, 0.0006], ["Si", 0.1688, 0.3351, 0.9978], ["Si", 0.3394, 0.6681, 0.0023], ["Si", 0.3332, 0.1708, 0.998], ["Si", 0.5025, 0.5016, 0.0008], ["Si", 0.6656, 0.8317, 0.0011], ["Si", 0.492, 0.995, 0.9998], ["Si", 0.6675, 0.3284, 0.9988], ["Si", 0.8339, 0.6634, 0.9996], ["Si", 0.8306, 0.1589, 0.9996], ["C", 0.1685, 0.6689, 0.0125], ["C", 0.3301, 0.0023, 0.0137], ["C", 0.1637, 0.1652, 0.0125], ["C", 0.3333, 0.4974, 0.0147], ["C", 0.502, 0.835, 0.0154], ["C", 0.502, 0.3334, 0.0131], ["C", 0.6688, 0.6666, 0.0144], ["C", 0.8317, 0.997, 0.015], ["C", 0.6647, 0.1618, 0.0133], ["C", 0.835, 0.4971, 0.0127], ["C", 0.9971, 0.8302, 0.0151], ["C", 0.999, 0.332, 0.0118], ["Si", 0.1664, 0.6669, 0.056], ["Si", 0.3325, 0.0007, 0.0562], ["Si", 0.1663, 0.1666, 0.0557], ["Si", 0.333, 0.4989, 0.0567], ["Si", 0.5007, 0.8341, 0.0571], ["Si", 0.5003, 0.3331, 0.056], ["Si", 0.6673, 0.6668, 0.0567], ["Si", 0.833, 0.9996, 0.057], ["Si", 0.6664, 0.1659, 0.0561], ["Si", 0.8339, 0.4993, 0.0558], ["Si", 0.9995, 0.8328, 0.0569], ["Si", 0.9998, 0.3333, 0.0555], ["C", 0.1667, 0.5, 0.0705], ["C", 0.3333, 0.8333, 0.0705], ["C", 0.1667, 1.0, 0.0705], ["C", 0.3333, 0.3333, 0.0705], ["C", 0.5, 0.6667, 0.0705], ["C", 0.5, 0.1667, 0.0705], ["C", 0.6667, 0.5, 0.0705], ["C", 0.8333, 0.8333, 0.0705], ["C", 0.6667, 1.0, 0.0705], ["C", 0.8333, 0.3333, 0.0705], ["C", 0.0, 0.6667, 0.0705], ["C", 0.0, 0.1667, 0.0705], ["Si", 0.1667, 0.5, 0.1131], ["Si", 0.3333, 0.8333, 0.1131], ["Si", 0.1667, 1.0, 0.1131], ["Si", 0.3333, 0.3333, 0.1131], ["Si", 0.5, 0.6667, 0.1131], ["Si", 0.5, 0.1667, 0.1131], ["Si", 0.6667, 0.5, 0.1131], ["Si", 0.8333, 0.8333, 0.1131], ["Si", 0.6667, 1.0, 0.1131], ["Si", 0.8333, 0.3333, 0.1131], ["Si", 0.0, 0.6667, 0.1131], ["Si", 0.0, 0.1667, 0.1131], ["C", 0.1667, 0.6667, 0.1272], ["C", 0.3333, 0.0, 0.1272], ["C", 0.1667, 0.1667, 0.1272], ["C", 0.3333, 0.5, 0.1272], ["C", 0.5, 0.8333, 0.1272], ["C", 0.5, 0.3333, 0.1272], ["C", 0.6667, 0.6667, 0.1272], ["C", 0.8333, 0.0, 0.1272], ["C", 0.6667, 0.1667, 0.1272], ["C", 0.8333, 0.5, 0.1272], ["C", 0.0, 0.8333, 0.1272], ["C", 0.0, 0.3333, 0.1272], ["Si", 0.1667, 0.6667, 0.1696], ["Si", 0.3333, 0.0, 0.1696], ["Si", 0.1667, 0.1667, 0.1696], ["Si", 0.3333, 0.5, 0.1696], ["Si", 0.5, 0.8333, 0.1696], ["Si", 0.5, 0.3333, 0.1696], ["Si", 0.6667, 0.6667, 0.1696], ["Si", 0.8333, 0.0, 0.1696], ["Si", 0.6667, 0.1667, 0.1696], ["Si", 0.8333, 0.5, 0.1696], ["Si", 0.0, 0.8333, 0.1696], ["Si", 0.0, 0.3333, 0.1696], ["C", 1.0, 0.5, 0.1836], ["C", 0.1667, 0.8333, 0.1836], ["C", 0.0, 0.0, 0.1836], ["C", 0.1667, 0.3333, 0.1836], ["C", 0.3333, 0.6667, 0.1836], ["C", 0.3333, 0.1667, 0.1836], ["C", 0.5, 0.5, 0.1836], ["C", 0.6667, 0.8333, 0.1836], ["C", 0.5, 1.0, 0.1836], ["C", 0.6667, 0.3333, 0.1836], ["C", 0.8333, 0.6667, 0.1836], ["C", 0.8333, 0.1667, 0.1836], ["Si", 1.0, 0.5, 0.2261], ["Si", 0.1667, 0.8333, 0.2261], ["Si", 0.0, 0.0, 0.2261], ["Si", 0.1667, 0.3333, 0.2261], ["Si", 0.3333, 0.6667, 0.2261], ["Si", 0.3333, 0.1667, 0.2261], ["Si", 0.5, 0.5, 0.2261], ["Si", 0.6667, 0.8333, 0.2261], ["Si", 0.5, 1.0, 0.2261], ["Si", 0.6667, 0.3333, 0.2261], ["Si", 0.8333, 0.6667, 0.2261], ["Si", 0.8333, 0.1667, 0.2261], ["C", 0.1667, 0.6667, 0.2403], ["C", 0.3333, 0.0, 0.2403], ["C", 0.1667, 0.1667, 0.2403], ["C", 0.3333, 0.5, 0.2403], ["C", 0.5, 0.8333, 0.2403], ["C", 0.5, 0.3333, 0.2403], ["C", 0.6667, 0.6667, 0.2403], ["C", 0.8333, 0.0, 0.2403], ["C", 0.6667, 0.1667, 0.2403], ["C", 0.8333, 0.5, 0.2403], ["C", 0.0, 0.8333, 0.2403], ["C", 0.0, 0.3333, 0.2403], ["H", 0.1667, 0.6667, 0.2643], ["H", 0.3333, 0.0, 0.2643], ["H", 0.1667, 0.1667, 0.2643], ["H", 0.3333, 0.5, 0.2643], ["H", 0.5, 0.8333, 0.2643], ["H", 0.5, 0.3333, 0.2643], ["H", 0.6667, 0.6667, 0.2643], ["H", 0.8333, 0.0, 0.2643], ["H", 0.6667, 0.1667, 0.2643], ["H", 0.8333, 0.5, 0.2643], ["H", 0.0, 0.8333, 0.2643], ["H", 0.0, 0.3333, 0.2643], ["O", 0.651, 0.4723, 0.9018], ["O", 0.4729, 0.9844, 0.6505], ["O", 0.9532, 0.2209, 0.8503], ["Y", 0.5933, 0.0307, 0.7523], ["Be", 0.1973, 0.0906, 0.7264], ["Y", 0.8248, 0.4718, 0.9293], ["O", 0.6847, 0.715, 0.7085], ["O", 0.1019, 0.4537, 0.805], ["Be", 0.5796, 0.3406, 0.7311], ["O", 0.0081, 0.5366, 0.6498], ["O", 0.6259, 0.4627, 0.7563], ["O", 0.3058, 0.0475, 0.8638], ["Be", 0.223, 0.5089, 0.737], ["Be", 0.5111, 0.6712, 0.9521], ["O", 0.4156, 0.9003, 0.8147], ["O", 0.3717, 0.6751, 0.9664], ["O", 0.598, 0.102, 0.848], ["Y", 0.1745, 0.7818, 0.7276], ["Y", 0.0087, 0.2354, 0.9262], ["O", 0.3346, 0.188, 0.9614], ["O", 0.9647, 0.5986, 0.8847], ["Y", 0.0517, 0.4592, 0.8602], ["O", 0.8251, 0.2803, 0.9087], ["O", 0.663, 0.8263, 0.9632], ["Be", 0.0312, 0.2172, 0.7233], ["O", 0.8258, 0.1865, 0.6554], ["O", 0.9948, 0.8321, 0.9139], ["Be", 0.9714, 0.9637, 0.9002], ["Be", 0.5081, 0.0651, 0.8185], ["Be", 0.3864, 0.1064, 0.7664], ["O", 0.5077, 0.5193, 0.6536], ["O", 0.0325, 0.9956, 0.6514], ["O", 0.0842, 0.9796, 0.8111], ["Y", 0.2585, 0.0168, 0.9262], ["O", 0.1759, 0.3475, 0.961], ["O", 0.8231, 0.1228, 0.9626], ["Be", 0.3231, 0.8395, 0.663], ["Y", 0.6909, 0.5275, 0.6856], ["Be", 0.8145, 0.9581, 0.9496], ["O", 0.4982, 0.1724, 0.7388], ["O", 0.4596, 0.6315, 0.9176], ["O", 0.7235, 0.3552, 0.71], ["Be", 0.6536, 0.8207, 0.7975], ["Y", 0.4374, 0.5659, 0.8467], ["Be", 0.5563, 0.7621, 0.8976], ["O", 0.176, 0.61, 0.754], ["O", 0.14, 0.8495, 0.9632], ["O", 0.3202, 0.1404, 0.654], ["O", 0.5555, 0.9097, 0.8965], ["Y", 0.6294, 0.1055, 0.931], ["O", 0.2439, 0.1273, 0.7615], ["O", 0.1878, 0.2208, 0.7173], ["O", 0.9768, 0.6399, 0.6984], ["Y", 0.5336, 0.6087, 0.7543], ["Y", 0.9275, 0.4008, 0.69], ["O", 0.3364, 0.9341, 0.7621], ["O", 0.1922, 0.2586, 0.8101], ["Be", 0.1295, 0.5929, 0.7867], ["O", 0.138, 0.4288, 0.9004], ["O", 0.6741, 0.3184, 0.9621], ["O", 0.2862, 0.6382, 0.8567], ["O", 0.0338, 0.194, 0.76], ["Y", 0.5211, 0.1608, 0.686], ["Y", 0.3756, 0.8798, 0.8643], ["O", 0.1604, 0.3379, 0.6513], ["Be", 0.0415, 0.8104, 0.8098], ["Y", 0.8888, 0.8911, 0.69], ["Y", 0.438, 0.3861, 0.9242], ["Be", 0.1735, 0.0014, 0.6666], ["O", 0.6963, 0.8614, 0.6544], ["O", 0.4811, 0.1743, 0.9124], ["O", 0.3771, 0.5923, 0.7164], ["O", 0.5507, 0.6548, 0.8046], ["O", 0.341, 0.7, 0.6518], ["Y", 0.7856, 0.6419, 0.8653], ["Y", 0.1732, 0.1468, 0.8565], ["O", 0.0205, 0.5125, 0.9595], ["Y", 0.2328, 0.6158, 0.9284], ["O", 0.4734, 0.1667, 0.7991], ["O", 0.6295, 0.7362, 0.8697], ["O", 0.1676, 0.835, 0.6515], ["Be", 0.169, 0.1178, 0.7927], ["O", 0.6371, 0.0321, 0.7026], ["O", 0.5119, 0.5255, 0.9642], ["O", 0.9404, 0.942, 0.8639], ["O", 0.2872, 0.4309, 0.7628], ["O", 0.2245, 0.7996, 0.9052], ["O", 0.8895, 0.7386, 0.8226], ["O", 0.8505, 0.6681, 0.9626], ["O", 0.4695, 0.9829, 0.9638], ["Be", 0.2051, 0.263, 0.7525], ["O", 0.7484, 0.2091, 0.7814], ["O", 0.6661, 0.3429, 0.6524], ["O", 0.8633, 0.6861, 0.6516], ["O", 0.3798, 0.356, 0.8701], ["O", 0.0919, 0.3896, 0.7154], ["Be", 0.0062, 0.6754, 0.6642], ["O", 0.9614, 0.9617, 0.9636], ["Y", 0.7617, 0.01, 0.8657], ["Be", 0.1998, 0.3906, 0.7927], ["Be", 0.78, 0.0872, 0.6844], ["Y", 0.3124, 0.3982, 0.6866], ["O", 0.6238, 0.8503, 0.7645], ["Be", 0.9785, 0.8198, 0.9509], ["Y", 0.6757, 0.3667, 0.7931], ["O", 0.3452, 0.8521, 0.6976], ["O", 0.138, 0.964, 0.7037], ["Y", 0.5164, 0.785, 0.6888], ["O", 0.7908, 0.9426, 0.8161], ["O", 0.6831, 0.4442, 0.8378], ["O", 0.1297, 0.7373, 0.7988], ["Be", 0.0638, 0.7463, 0.8994], ["Be", 0.2944, 0.8545, 0.7923], ["O", 0.903, 0.0923, 0.7034], ["Y", 0.9183, 0.1826, 0.8004], ["Be", 0.914, 0.8986, 0.8281], ["O", 0.1287, 0.1202, 0.9062], ["O", 0.4872, 0.3568, 0.7035], ["Y", 0.533, 0.2613, 0.867], ["O", 0.8437, 0.9918, 0.9143]]}, "structure_after_r2scan": {"lattice_angstrom": [[9.228, 5.328, 0.0], [-9.228, 5.328, 0.0], [0.0, 0.0, 44.536]], "sites_fractional": [["Si", 0.0017, 0.5053, 0.6136], ["Si", 0.1671, 0.8343, 0.613], ["Si", 0.0074, 0.0035, 0.6152], ["Si", 0.1649, 0.3357, 0.6158], ["Si", 0.3359, 0.6708, 0.615], ["Si", 0.3319, 0.1649, 0.6166], ["Si", 0.501, 0.5048, 0.617], ["Si", 0.6749, 0.841, 0.6173], ["Si", 0.4971, 0.9984, 0.6143], ["Si", 0.666, 0.3355, 0.6157], ["Si", 0.8375, 0.6711, 0.6145], ["Si", 0.8326, 0.1715, 0.6179], ["C", 0.1695, 0.6697, 0.6001], ["C", 0.3327, 0.0014, 0.6004], ["C", 0.1697, 0.1704, 0.6015], ["C", 0.3344, 0.503, 0.602], ["C", 0.5057, 0.8359, 0.6014], ["C", 0.4983, 0.3349, 0.6028], ["C", 0.6694, 0.6711, 0.6026], ["C", 0.8393, 0.0068, 0.6031], ["C", 0.6657, 0.1675, 0.6022], ["C", 0.8325, 0.502, 0.6009], ["C", 0.0018, 0.8356, 0.6002], ["C", 0.9979, 0.3355, 0.6019], ["Si", 0.1673, 0.6671, 0.5582], ["Si", 0.333, 0.0004, 0.5584], ["Si", 0.1675, 0.1673, 0.5591], ["Si", 0.3336, 0.5004, 0.5593], ["Si", 0.5015, 0.8335, 0.559], ["Si", 0.4989, 0.3332, 0.5595], ["Si", 0.6668, 0.6673, 0.5594], ["Si", 0.8344, 0.0015, 0.5596], ["Si", 0.6667, 0.1667, 0.5593], ["Si", 0.8326, 0.4999, 0.5587], ["Si", 0.0002, 0.8335, 0.5582], ["Si", 0.999, 0.333, 0.5592], ["C", 0.1667, 0.5, 0.5448], ["C", 0.3333, 0.8333, 0.5448], ["C", 0.1667, 1.0, 0.5448], ["C", 0.3333, 0.3333, 0.5448], ["C", 0.5, 0.6667, 0.5448], ["C", 0.5, 0.1667, 0.5448], ["C", 0.6667, 0.5, 0.5448], ["C", 0.8333, 0.8333, 0.5448], ["C", 0.6667, 1.0, 0.5448], ["C", 0.8333, 0.3333, 0.5448], ["C", 0.0, 0.6667, 0.5448], ["C", 0.0, 0.1667, 0.5448], ["Si", 0.1667, 0.5, 0.5023], ["Si", 0.3333, 0.8333, 0.5023], ["Si", 0.1667, 1.0, 0.5023], ["Si", 0.3333, 0.3333, 0.5023], ["Si", 0.5, 0.6667, 0.5023], ["Si", 0.5, 0.1667, 0.5023], ["Si", 0.6667, 0.5, 0.5023], ["Si", 0.8333, 0.8333, 0.5023], ["Si", 0.6667, 1.0, 0.5023], ["Si", 0.8333, 0.3333, 0.5023], ["Si", 0.0, 0.6667, 0.5023], ["Si", 0.0, 0.1667, 0.5023], ["C", 0.1667, 0.6667, 0.4881], ["C", 0.3333, 0.0, 0.4881], ["C", 0.1667, 0.1667, 0.4881], ["C", 0.3333, 0.5, 0.4881], ["C", 0.5, 0.8333, 0.4881], ["C", 0.5, 0.3333, 0.4881], ["C", 0.6667, 0.6667, 0.4881], ["C", 0.8333, 0.0, 0.4881], ["C", 0.6667, 0.1667, 0.4881], ["C", 0.8333, 0.5, 0.4881], ["C", 0.0, 0.8333, 0.4881], ["C", 0.0, 0.3333, 0.4881], ["Si", 0.1667, 0.6667, 0.4457], ["Si", 0.3333, 0.0, 0.4457], ["Si", 0.1667, 0.1667, 0.4457], ["Si", 0.3333, 0.5, 0.4457], ["Si", 0.5, 0.8333, 0.4457], ["Si", 0.5, 0.3333, 0.4457], ["Si", 0.6667, 0.6667, 0.4457], ["Si", 0.8333, 0.0, 0.4457], ["Si", 0.6667, 0.1667, 0.4457], ["Si", 0.8333, 0.5, 0.4457], ["Si", 0.0, 0.8333, 0.4457], ["Si", 0.0, 0.3333, 0.4457], ["C", 1.0, 0.5, 0.4317], ["C", 0.1667, 0.8333, 0.4317], ["C", 0.0, 0.0, 0.4317], ["C", 0.1667, 0.3333, 0.4317], ["C", 0.3333, 0.6667, 0.4317], ["C", 0.3333, 0.1667, 0.4317], ["C", 0.5, 0.5, 0.4317], ["C", 0.6667, 0.8333, 0.4317], ["C", 0.5, 1.0, 0.4317], ["C", 0.6667, 0.3333, 0.4317], ["C", 0.8333, 0.6667, 0.4317], ["C", 0.8333, 0.1667, 0.4317], ["Si", 1.0, 0.5, 0.3892], ["Si", 0.1667, 0.8333, 0.3892], ["Si", 0.0, 0.0, 0.3892], ["Si", 0.1667, 0.3333, 0.3892], ["Si", 0.3333, 0.6667, 0.3892], ["Si", 0.3333, 0.1667, 0.3892], ["Si", 0.5, 0.5, 0.3892], ["Si", 0.6667, 0.8333, 0.3892], ["Si", 0.5, 1.0, 0.3892], ["Si", 0.6667, 0.3333, 0.3892], ["Si", 0.8333, 0.6667, 0.3892], ["Si", 0.8333, 0.1667, 0.3892], ["C", 0.1667, 0.6667, 0.375], ["C", 0.3333, 0.0, 0.375], ["C", 0.1667, 0.1667, 0.375], ["C", 0.3333, 0.5, 0.375], ["C", 0.5, 0.8333, 0.375], ["C", 0.5, 0.3333, 0.375], ["C", 0.6667, 0.6667, 0.375], ["C", 0.8333, 0.0, 0.375], ["C", 0.6667, 0.1667, 0.375], ["C", 0.8333, 0.5, 0.375], ["C", 0.0, 0.8333, 0.375], ["C", 0.0, 0.3333, 0.375], ["H", 0.1667, 0.6667, 0.351], ["H", 0.3333, 0.0, 0.351], ["H", 0.1667, 0.1667, 0.351], ["H", 0.3333, 0.5, 0.351], ["H", 0.5, 0.8333, 0.351], ["H", 0.5, 0.3333, 0.351], ["H", 0.6667, 0.6667, 0.351], ["H", 0.8333, 0.0, 0.351], ["H", 0.6667, 0.1667, 0.351], ["H", 0.8333, 0.5, 0.351], ["H", 0.0, 0.8333, 0.351], ["H", 0.0, 0.3333, 0.351], ["Si", 0.003, 0.4995, 0.9975], ["Si", 0.1625, 0.8349, 0.0001], ["Si", 0.9929, 0.991, 0.0007], ["Si", 0.1671, 0.3332, 0.9979], ["Si", 0.3381, 0.6663, 0.0021], ["Si", 0.3317, 0.168, 0.998], ["Si", 0.5009, 0.499, 0.0011], ["Si", 0.6637, 0.8289, 0.0011], ["Si", 0.4909, 0.9936, 0.9999], ["Si", 0.6659, 0.3265, 0.9989], ["Si", 0.8325, 0.6612, 0.9999], ["Si", 0.8293, 0.1569, 0.9997], ["C", 0.1677, 0.6671, 0.0126], ["C", 0.3293, 0.0006, 0.0138], ["C", 0.1625, 0.1633, 0.0123], ["C", 0.332, 0.4958, 0.0147], ["C", 0.5006, 0.8334, 0.0153], ["C", 0.5004, 0.3312, 0.0131], ["C", 0.6675, 0.6646, 0.0145], ["C", 0.8304, 0.9949, 0.0149], ["C", 0.6638, 0.1604, 0.0133], ["C", 0.8336, 0.4952, 0.0129], ["C", 0.9959, 0.8285, 0.0152], ["C", 0.9977, 0.33, 0.012], ["Si", 0.1664, 0.6667, 0.056], ["Si", 0.3324, 0.0004, 0.0562], ["Si", 0.1658, 0.166, 0.0557], ["Si", 0.3326, 0.4985, 0.0567], ["Si", 0.5005, 0.8338, 0.057], ["Si", 0.5, 0.3326, 0.056], ["Si", 0.6672, 0.6664, 0.0567], ["Si", 0.8326, 0.9989, 0.0569], ["Si", 0.6662, 0.1654, 0.056], ["Si", 0.8335, 0.4989, 0.0558], ["Si", 0.9991, 0.8325, 0.0569], ["Si", 0.9993, 0.3327, 0.0555], ["C", 0.1667, 0.5, 0.0705], ["C", 0.3333, 0.8333, 0.0705], ["C", 0.1667, 1.0, 0.0705], ["C", 0.3333, 0.3333, 0.0705], ["C", 0.5, 0.6667, 0.0705], ["C", 0.5, 0.1667, 0.0705], ["C", 0.6667, 0.5, 0.0705], ["C", 0.8333, 0.8333, 0.0705], ["C", 0.6667, 1.0, 0.0705], ["C", 0.8333, 0.3333, 0.0705], ["C", 0.0, 0.6667, 0.0705], ["C", 0.0, 0.1667, 0.0705], ["Si", 0.1667, 0.5, 0.1131], ["Si", 0.3333, 0.8333, 0.1131], ["Si", 0.1667, 1.0, 0.1131], ["Si", 0.3333, 0.3333, 0.1131], ["Si", 0.5, 0.6667, 0.1131], ["Si", 0.5, 0.1667, 0.1131], ["Si", 0.6667, 0.5, 0.1131], ["Si", 0.8333, 0.8333, 0.1131], ["Si", 0.6667, 1.0, 0.1131], ["Si", 0.8333, 0.3333, 0.1131], ["Si", 0.0, 0.6667, 0.1131], ["Si", 0.0, 0.1667, 0.1131], ["C", 0.1667, 0.6667, 0.1272], ["C", 0.3333, 0.0, 0.1272], ["C", 0.1667, 0.1667, 0.1272], ["C", 0.3333, 0.5, 0.1272], ["C", 0.5, 0.8333, 0.1272], ["C", 0.5, 0.3333, 0.1272], ["C", 0.6667, 0.6667, 0.1272], ["C", 0.8333, 0.0, 0.1272], ["C", 0.6667, 0.1667, 0.1272], ["C", 0.8333, 0.5, 0.1272], ["C", 0.0, 0.8333, 0.1272], ["C", 0.0, 0.3333, 0.1272], ["Si", 0.1667, 0.6667, 0.1696], ["Si", 0.3333, 0.0, 0.1696], ["Si", 0.1667, 0.1667, 0.1696], ["Si", 0.3333, 0.5, 0.1696], ["Si", 0.5, 0.8333, 0.1696], ["Si", 0.5, 0.3333, 0.1696], ["Si", 0.6667, 0.6667, 0.1696], ["Si", 0.8333, 0.0, 0.1696], ["Si", 0.6667, 0.1667, 0.1696], ["Si", 0.8333, 0.5, 0.1696], ["Si", 0.0, 0.8333, 0.1696], ["Si", 0.0, 0.3333, 0.1696], ["C", 1.0, 0.5, 0.1836], ["C", 0.1667, 0.8333, 0.1836], ["C", 0.0, 0.0, 0.1836], ["C", 0.1667, 0.3333, 0.1836], ["C", 0.3333, 0.6667, 0.1836], ["C", 0.3333, 0.1667, 0.1836], ["C", 0.5, 0.5, 0.1836], ["C", 0.6667, 0.8333, 0.1836], ["C", 0.5, 1.0, 0.1836], ["C", 0.6667, 0.3333, 0.1836], ["C", 0.8333, 0.6667, 0.1836], ["C", 0.8333, 0.1667, 0.1836], ["Si", 1.0, 0.5, 0.2261], ["Si", 0.1667, 0.8333, 0.2261], ["Si", 0.0, 0.0, 0.2261], ["Si", 0.1667, 0.3333, 0.2261], ["Si", 0.3333, 0.6667, 0.2261], ["Si", 0.3333, 0.1667, 0.2261], ["Si", 0.5, 0.5, 0.2261], ["Si", 0.6667, 0.8333, 0.2261], ["Si", 0.5, 1.0, 0.2261], ["Si", 0.6667, 0.3333, 0.2261], ["Si", 0.8333, 0.6667, 0.2261], ["Si", 0.8333, 0.1667, 0.2261], ["C", 0.1667, 0.6667, 0.2403], ["C", 0.3333, 0.0, 0.2403], ["C", 0.1667, 0.1667, 0.2403], ["C", 0.3333, 0.5, 0.2403], ["C", 0.5, 0.8333, 0.2403], ["C", 0.5, 0.3333, 0.2403], ["C", 0.6667, 0.6667, 0.2403], ["C", 0.8333, 0.0, 0.2403], ["C", 0.6667, 0.1667, 0.2403], ["C", 0.8333, 0.5, 0.2403], ["C", 0.0, 0.8333, 0.2403], ["C", 0.0, 0.3333, 0.2403], ["H", 0.1667, 0.6667, 0.2643], ["H", 0.3333, 0.0, 0.2643], ["H", 0.1667, 0.1667, 0.2643], ["H", 0.3333, 0.5, 0.2643], ["H", 0.5, 0.8333, 0.2643], ["H", 0.5, 0.3333, 0.2643], ["H", 0.6667, 0.6667, 0.2643], ["H", 0.8333, 0.0, 0.2643], ["H", 0.6667, 0.1667, 0.2643], ["H", 0.8333, 0.5, 0.2643], ["H", 0.0, 0.8333, 0.2643], ["H", 0.0, 0.3333, 0.2643], ["O", 0.6496, 0.4621, 0.9016], ["O", 0.4684, 0.9787, 0.6506], ["O", 0.9403, 0.2036, 0.8502], ["Y", 0.5843, 0.0117, 0.7512], ["Be", 0.195, 0.0791, 0.7263], ["Y", 0.8243, 0.4667, 0.9301], ["O", 0.6826, 0.7043, 0.7084], ["O", 0.0909, 0.435, 0.8044], ["Be", 0.5786, 0.3296, 0.7313], ["O", 0.0051, 0.5307, 0.65], ["O", 0.6226, 0.4485, 0.7569], ["O", 0.2994, 0.0304, 0.8646], ["Be", 0.2186, 0.4949, 0.7371], ["Be", 0.5077, 0.6635, 0.9521], ["O", 0.4052, 0.8809, 0.8146], ["O", 0.3701, 0.6718, 0.9662], ["O", 0.5884, 0.0803, 0.8481], ["Y", 0.1686, 0.7678, 0.7274], ["Y", 0.0064, 0.2222, 0.9267], ["O", 0.3329, 0.183, 0.9613], ["O", 0.9611, 0.5896, 0.8852], ["Y", 0.0362, 0.4397, 0.8613], ["O", 0.8251, 0.2744, 0.9091], ["O", 0.6596, 0.8204, 0.9631], ["Be", 0.0258, 0.2039, 0.7232], ["O", 0.8222, 0.1799, 0.6553], ["O", 0.9941, 0.8234, 0.9144], ["Be", 0.9683, 0.9516, 0.9002], ["Be", 0.4996, 0.0454, 0.8185], ["Be", 0.3812, 0.0921, 0.7664], ["O", 0.505, 0.5148, 0.6539], ["O", 0.0316, 0.992, 0.6516], ["O", 0.0748, 0.9617, 0.8102], ["Y", 0.2587, 0.0071, 0.9266], ["O", 0.1723, 0.3451, 0.9611], ["O", 0.8212, 0.1201, 0.9627], ["Be", 0.3206, 0.8323, 0.6633], ["Y", 0.6907, 0.518, 0.6856], ["Be", 0.8107, 0.9462, 0.9493], ["O", 0.4946, 0.1604, 0.7389], ["O", 0.4552, 0.6179, 0.9179], ["O", 0.7227, 0.3448, 0.7102], ["Be", 0.6468, 0.8033, 0.7975], ["Y", 0.4247, 0.5489, 0.8463], ["Be", 0.5487, 0.7459, 0.8974], ["O", 0.1755, 0.5984, 0.7542], ["O", 0.1387, 0.8473, 0.9638], ["O", 0.318, 0.1378, 0.6543], ["O", 0.5499, 0.8944, 0.8965], ["Y", 0.6294, 0.0966, 0.9309], ["O", 0.2398, 0.115, 0.7615], ["O", 0.1836, 0.2083, 0.7172], ["O", 0.9712, 0.6305, 0.6985], ["Y", 0.5283, 0.5922, 0.7542], ["Y", 0.9259, 0.3881, 0.6893], ["O", 0.3292, 0.9199, 0.7621], ["O", 0.1809, 0.2405, 0.8101], ["Be", 0.1216, 0.5758, 0.7866], ["O", 0.1325, 0.4128, 0.9002], ["O", 0.6709, 0.3159, 0.9622], ["O", 0.2743, 0.6212, 0.8569], ["O", 0.0288, 0.1785, 0.7599], ["Y", 0.5225, 0.1537, 0.6857], ["Y", 0.3678, 0.8622, 0.8646], ["O", 0.1568, 0.3353, 0.6516], ["Be", 0.0314, 0.7927, 0.8088], ["Y", 0.8853, 0.8811, 0.6893], ["Y", 0.4413, 0.3764, 0.9251], ["Be", 0.1715, 0.9951, 0.6665], ["O", 0.6952, 0.8577, 0.6546], ["O", 0.481, 0.1659, 0.9125], ["O", 0.3728, 0.5762, 0.7163], ["O", 0.5442, 0.6379, 0.8047], ["O", 0.3382, 0.6942, 0.6516], ["Y", 0.7795, 0.6238, 0.8649], ["Y", 0.1702, 0.1308, 0.8566], ["O", 0.0184, 0.509, 0.96], ["Y", 0.2268, 0.5983, 0.929], ["O", 0.4668, 0.1497, 0.7994], ["O", 0.6197, 0.7184, 0.8693], ["O", 0.1656, 0.83, 0.6518], ["Be", 0.1598, 0.1016, 0.7921], ["O", 0.6323, 0.0187, 0.7019], ["O", 0.5096, 0.5195, 0.9644], ["O", 0.9359, 0.9271, 0.8638], ["O", 0.2808, 0.4156, 0.763], ["O", 0.2212, 0.7863, 0.9063], ["O", 0.8815, 0.7228, 0.8224], ["O", 0.8491, 0.6641, 0.9629], ["O", 0.469, 0.9823, 0.9638], ["Be", 0.2004, 0.2496, 0.7523], ["O", 0.7393, 0.1862, 0.7808], ["O", 0.6641, 0.3372, 0.6524], ["O", 0.861, 0.6819, 0.6519], ["O", 0.3788, 0.3411, 0.8688], ["O", 0.0859, 0.3768, 0.7161], ["Be", 0.0028, 0.6683, 0.6643], ["O", 0.9583, 0.9566, 0.9636], ["Y", 0.754, 0.9912, 0.8656], ["Be", 0.1881, 0.3718, 0.7922], ["Be", 0.7747, 0.0741, 0.6834], ["Y", 0.3102, 0.3838, 0.6861], ["O", 0.6171, 0.8339, 0.7646], ["Be", 0.9779, 0.8149, 0.9513], ["Y", 0.6724, 0.3463, 0.7926], ["O", 0.3421, 0.838, 0.698], ["O", 0.1365, 0.9538, 0.7035], ["Y", 0.5116, 0.7685, 0.6882], ["O", 0.7828, 0.9239, 0.8163], ["O", 0.696, 0.4226, 0.8382], ["O", 0.1198, 0.72, 0.7982], ["Be", 0.0616, 0.737, 0.8998], ["Be", 0.2855, 0.8368, 0.7919], ["O", 0.8983, 0.0818, 0.703], ["Y", 0.9101, 0.1634, 0.8004], ["Be", 0.907, 0.8821, 0.828], ["O", 0.1248, 0.1076, 0.9059], ["O", 0.487, 0.3481, 0.7039], ["Y", 0.5306, 0.2455, 0.8668], ["O", 0.8395, 0.9797, 0.9141]]}, "definitions": "The barrier for holes is the channel's valence edge less the insulator's, and that for electrons is the insulator's conduction edge less the channel's. By our own rule, the glass's valence edge passes over one filled level for every 20 anions, which in oxides usually puts it 0.2 to 0.7 eV under the highest, and with nitrogen can put it further. Its conduction edge passes over up to as many empty levels that are spread over fewer than ten atoms.", "run_times": ["r²SCAN and HSE06 on the channel's crystal (8 atoms): 8 s on 16 vCPUs (Intel Xeon).", "melt, quench and vibrations of the glass with PET-MAD, 6 runs (117 atoms): 1,626 to 2,444 s each on 4 vCPUs (AMD EPYC).", "r²SCAN relaxation of the glass in the DFT code, 6 runs (117 atoms): 111 to 686 s each on 16 vCPUs (AMD EPYC, Intel Xeon).", "levels of the glass in the DFT code, once with HSE06 and twice with dielectric-dependent PBE0, 6 runs (117 atoms): 167 to 436 s each on 16 vCPUs (AMD EPYC, Intel Xeon).", "melt and quench of the insulator on the channel with PET-MAD, 10 runs (288 atoms): 815 to 1,579 s each on 16 vCPUs (AMD EPYC, Intel Xeon).", "r²SCAN relaxation of the stack in the DFT code, 10 runs (384 atoms): 154 to 683 s each on 16 vCPUs (AMD EPYC, Intel Xeon)."]}